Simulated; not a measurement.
{"formula": "MgCuP", "space_group": "Pnma", "property": "Seebeck coefficient against doping and temperature", "of": {"carriers": "holes"}, "method": {"name": "Boltzmann equation at a constant relaxation time, on HSE06's bands with spin–orbit coupling, as our own script fitted them to its levels and r²SCAN's", "program": "The DFT code and BoltzTraP2 26.3.1", "known_error": "In our tests on 16 doped crystals with gaps under 1 eV in r²SCAN, it missed 66 measured coefficients by 20 μV/K in the median, and nine in ten by under 70."}, "notes": ["BoltzTraP2 interpolated the bands from 405 k-points that symmetry leaves distinct, and misses further points near the edges by about 1 meV.", "The undoped values hang on the gap, and the coefficient above all on the assumption that electrons and holes have the same relaxation time. At 300 K they hold only for a perfect crystal, since a real one's defects can outnumber so few carriers.", "Each mass is that of one parabolic band with as many holes and the same conductivity or Seebeck coefficient. Those are of the holes alone, and count the undoped crystal's own among them.", "The values without an axis are for grains of all orientations side by side.", "While one sign of carrier conducts, the coefficient depends on how the relaxation time changes with energy, and not on its length. The second set of values has scattering in proportion to the density of states, which in doped crystals missed measurements by more, nearly always falling short, and sometimes had the wrong sign.", "The highest power factor is sought among the dopings of 10¹⁷ to 10²¹ per cm³ that give the coefficient the carriers' own sign, and leave the Fermi level within 0.5 eV of the gap.", "Doping only moves the Fermi level in the static crystal's bands, which is crude at 10²¹ per cm³. Phonon drag and polarons are left out, and whether the crystal can be so doped or so heated isn't calculated."], "caution": "The crystal's structure or ground state is in some doubt; see the notes after the results.", "structure": {"cell": {"a": 6.494, "b": 3.824, "c": 7.089}, "sites": [["Mg", "4c", 0.0311, 0.25, 0.1802], ["Cu", "4c", 0.1253, 0.25, 0.5615], ["P", "4c", 0.2537, 0.25, 0.8785]], "relaxed_in": "r²SCAN", "starting_structure": "a calculated one from the Materials Project"}, "values": {"net_doping_per_cm3": [1e+18, 1e+19, 1e+20, 1e+21], "seebeck_coefficient_microvolt_per_K": {"300 K": [476, 280, 106, 27], "600 K": [417, 366, 183, 56], "900 K": [33, 320, 233, 85]}, "seebeck_coefficient_with_scattering_by_density_of_states_microvolt_per_K": {"300 K": [444, 248, 75, 6], "600 K": [229, 319, 137, 16], "900 K": [-164, 167, 177, 32]}, "seebeck_coefficient_by_axis_microvolt_per_K": {"a": {"300 K": [510, 314, 152, 33], "600 K": [82, 433, 256, 67], "900 K": [-244, 170, 292, 98]}, "b": {"300 K": [472, 275, 99, 22], "600 K": [492, 355, 169, 47], "900 K": [237, 361, 216, 72]}, "c": {"300 K": [518, 321, 140, 37], "600 K": [223, 414, 230, 78], "900 K": [-170, 241, 280, 113]}}, "conductivity_over_relaxation_time_1e18_per_ohm_m_s": {"300 K": [0.079, 0.78, 7.1, 58], "600 K": [0.089, 0.71, 6.8, 56], "900 K": [0.48, 0.8, 6.4, 54]}, "conductivity_over_relaxation_time_by_axis_1e18_per_ohm_m_s": {"a": {"300 K": [0.011, 0.11, 1.3, 34], "600 K": [0.03, 0.16, 1.8, 32], "900 K": [0.37, 0.33, 2.3, 30]}, "b": {"300 K": [0.21, 2.1, 18, 110], "600 K": [0.21, 1.8, 16, 110], "900 K": [0.79, 1.8, 15, 100]}, "c": {"300 K": [0.014, 0.14, 1.7, 30], "600 K": [0.029, 0.19, 2.1, 30], "900 K": [0.29, 0.31, 2.4, 30]}}, "undoped_seebeck_coefficient_microvolt_per_K": {"300 K": -32, "600 K": -33, "900 K": -30}, "undoped_seebeck_coefficient_with_scattering_by_density_of_states_microvolt_per_K": {"300 K": -462, "600 K": -264, "900 K": -202}, "undoped_seebeck_coefficient_by_axis_microvolt_per_K": {"a": {"300 K": -806, "600 K": -420, "900 K": -280}, "b": {"300 K": 505, "600 K": 270, "900 K": 187}, "c": {"300 K": -678, "600 K": -336, "900 K": -217}}, "undoped_conductivity_over_relaxation_time_1e18_per_ohm_m_s": {"300 K": 0.00018, "600 K": 0.057, "900 K": 0.49}, "undoped_conductivity_over_relaxation_time_by_axis_1e18_per_ohm_m_s": {"a": {"300 K": 0.00013, "600 K": 0.045, "900 K": 0.41}, "b": {"300 K": 0.00032, "600 K": 0.091, "900 K": 0.74}, "c": {"300 K": 0.0001, "600 K": 0.034, "900 K": 0.31}}, "undoped_carriers_of_each_sign_per_cm3": {"300 K": 1100000000000000.0, "600 K": 3.5e+17, "900 K": 3.2e+18}, "fermi_level_below_the_valence_band_top_eV": {"300 K": [-0.09, -0.02, 0.07, 0.35], "600 K": [-0.22, -0.1, 0.04, 0.34], "900 K": [-0.28, -0.19, 0.0, 0.32]}, "conductivity_mass_in_electron_masses": {"300 K": [0.36, 0.36, 0.4, 0.49], "600 K": [0.4, 0.4, 0.42, 0.5], "900 K": [0.43, 0.43, 0.44, 0.53]}, "seebeck_mass_in_electron_masses": {"300 K": [0.88, 0.87, 0.83, 0.89], "600 K": [0.87, 0.87, 0.89, 0.95], "900 K": [0.9, 0.91, 0.92, 0.99]}, "highest_power_factor_over_relaxation_time_1e10_W_per_m_K2_s": {"300 K": 8.5, "600 K": 25, "900 K": 44}, "doping_at_that_power_factor_per_cm3": {"300 K": 5e+19, "600 K": 3e+20, "900 K": 4e+20}, "seebeck_coefficient_at_that_power_factor_microvolt_per_K": {"300 K": 154, "600 K": 119, "900 K": 138}, "gap_of_these_bands_eV": 0.5}, "ground_state": {"method": "r²SCAN", "program": "dft", "energy_above_hull_meV_per_atom": 0, "magnetic_order": "none"}, "notes_on_the_results": {"notes": ["The bands are r²SCAN's, corrected by a fit to HSE06's own levels at 42 k-points. Near the edges the fit misses a point that is left out of it by about 4 meV, on average.", "The bands have a gap of 0.50 eV, against a gap of 0.21 eV in r²SCAN with spin–orbit coupling.", "Within 0.3 eV of their top, the valence bands have maxima at Γ (one valley) and at Γ (one valley, 0.14 eV lower).", "The undoped crystal's own electrons and holes change the coefficient by 10 μV/K or more up to 10¹⁸ per cm³ at 600 K and up to 10¹⁹ at 900 K, and the second set's often at heavier doping and lower temperature too. Those values hang on the gap, and on giving electrons and holes the same relaxation time.", "The remaining notes are on the crystal's structure and ground state.", "In r²SCAN, a gap as narrow as this crystal's is often half the real one, or less."]}, "run_times": {"this_property": ["r²SCAN+SOC single point with band energies, 9 runs (12 atoms, 108 k-points): from 13 s (bands at 12 k-points) to 28 s (bands at 92 k-points) on 16 vCPUs (AMD EPYC), summing to 3.0 min.", "Gaussian-process model of a hybrid's correction to the bands, 3 runs: 1 to 2 s each on 4 vCPUs (Intel Xeon), summing to 4 s.", "HSE06+SOC single point with band energies, 3 runs (12 atoms, 45 k-points, light settings): from 1.9 min (bands at 12 k-points) to 2.3 min (bands at 9 k-points) on 16 vCPUs (AMD EPYC), summing to 6.5 min.", "BoltzTraP2, band interpolation and Boltzmann transport (12 atoms, 9 bands, 405 irreducible k-points): 15 s on 4 vCPUs (Intel Xeon).", "BoltzTraP2, band interpolation and search for valleys (12 atoms, 9 bands, 405 irreducible k-points): 12 s on 4 vCPUs (Intel Xeon).", "Together these used 2.6 vCPU-hours."]}}